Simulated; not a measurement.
{"formula": "GdCr4Al8", "space_group": "I4/mmm", "property": "magnetic ground state among collinear orders", "method": {"name": "r²SCAN", "program": "dft", "known_error": "On metals of V to Ni other than oxides and halides in our tests, it told rightly whether a magnet has a net moment or is an antiferromagnet in 82 of 96, made strong magnets' net moments 14% too large on average, and gave moments to 13 of 22 that have no magnetic order. Its competing phases and elements may have used one too. Put on one zero, their energies agreed within 0.13 meV per atom in nine of ten, but about one magnetic run in fifty ended in another state."}, "notes": ["The moments are spins alone, and a site's is that within a sphere whose radius is about 0.4 of its atom's shortest bond.", "r²SCAN puts the magnetic metals Cr, Fe and Co too low in energy beside many of their compounds, so one that has been made can seem unstable, most of all where that element is among its competing phases.", "r²SCAN can give a metal moments that are too large, or that the real one lacks, and can choose the wrong order."], "caution": "Some of these results are doubtful; see the notes after them.", "values": {"magnetic_order": "antiferromagnetic", "kind_of_order_is_decided_in_this_method": true, "net_moment_μB_per_formula_unit": 0.0, "site_moments_μB": {"Gd": [7.13, -7.13], "Cr": [2.91, -2.91]}, "list_of_orders": [{"order": "the ground state's order (spins opposed in all of the Cr–Cr pairs at 2.60 Å, none at 4.52 Å and half of the Cr–Gd pairs at 3.45 Å)", "energy_meV_per_magnetic_atom": -454}, {"order": "spins opposed in all of the Cr–Cr pairs at 2.60 Å, half at 4.52 Å and half of the Cr–Gd pairs at 3.45 Å", "energy_meV_per_magnetic_atom": -293}, {"order": "spins opposed in all of the Cr–Cr pairs at 2.60 Å, all at 4.52 Å and half of the Cr–Gd pairs at 3.45 Å", "energy_meV_per_magnetic_atom": -220}, {"order": "Cr opposed to Gd (spins opposed in none of the Cr–Cr pairs at 2.60 Å, none at 4.52 Å and all of the Cr–Gd pairs at 3.45 Å)", "energy_meV_per_magnetic_atom": -71}, {"order": "parallel spins (1.4 μB on Cr)", "energy_meV_per_magnetic_atom": 0}]}, "structure": {"cell": {"a": 9.035, "c": 5.194}, "sites": [["Gd", "2a", 0, 0, 0], ["Cr", "8f", 0.25, 0.25, 0.25], ["Al", "8i", 0.3491, 0, 0], ["Al", "8j", 0.2742, 0.5, 0]], "relaxed_in": "r²SCAN", "starting_structure": "a calculated one from the Materials Project"}, "ground_state": {"method": "r²SCAN", "program": "dft", "energy_above_hull_meV_per_atom": 2}, "notes_on_the_results": {"notes": ["By their coarse meshes of k-points, the list's energies can be several meV off.", "Cr spins are opposed in all of the Cr–Cr pairs at 2.60 Å. Gd spins are parallel out to 5.19 Å, and opposed in all of the Gd–Gd pairs at 6.90 Å and in none at 9.03 Å. The spins form (001) layers 1.3 Å apart, two up and two down.", "This is the lowest state found from 22 collinear starts. The list's distances and energies, per Gd or Cr atom, are from rougher runs with fewer k-points, on one structure close to the final one. With the two compared states relaxed and with the full k-points, this state lies 340 meV per Gd or Cr atom below parallel spins. The list leaves out further states, from −34 up.", "In its magnetic order, a distortion shifts atoms by up to 0.03 Å, which is averaged out in the structure that is given."]}}